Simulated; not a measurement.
{"formula": "MgAl3", "space_group": "I4/mmm", "property": "relaxed structure and formation energy", "method": {"name": "r²SCAN", "program": "dft", "known_error": "On alloys and other crystals with few anions or none in our tests, it missed measured formation enthalpies by 0.05 eV per atom and volumes by 1.5% on average. Its competing phases and elements may have used any of our builds. Put on one zero, their energies agreed within 0.13 meV per atom in nine of ten, but about one magnetic run in fifty ended in another state."}, "notes": ["A learned potential took the relaxation's first steps, and DFT finished it. No distortion of lower symmetry was looked for, except any that an order of spins or orbitals brings, so the crystal may be unstable against one.", "The hull is built from a list of measured and predicted phases of these elements, in the same method. Most of those were relaxed by a learned potential and then loosely by DFT, which in a few left the potential's cell as it was.", "The states at the Fermi level are averaged over about 0.1 eV.", "A label such as Al1 counts that element's sites, in the structure's order.", "The formation energy is relative to hcp Mg and fcc Al.", "The relaxed crystal is itself among the listed phases, one from the Materials Project."], "structure": {"cell": {"a": 4.095, "c": 8.27}, "sites": [["Mg", "2a", 0, 0, 0], ["Al", "2b", 0, 0, 0.5], ["Al", "4d", 0, 0.5, 0.25]], "relaxed_in": "r²SCAN", "before_relaxation": {"source": "a calculated one from the Materials Project", "space_group": "I4/mmm", "cell": {"a": 4.091, "c": 8.241}, "sites": [["Mg", "2a", 0, 0, 0], ["Al", "2b", 0, 0, 0.5], ["Al", "4d", 0, 0.5, 0.25]]}}, "values": {"formation_energy_eV_per_atom": 0.019, "energy_above_hull_meV_per_atom": 28, "cohesive_energy_eV_per_atom": 3.1, "band_gap_eV": 0.0, "states_at_fermi_level_per_eV_per_atom": 0.36, "unenhanced_sommerfeld_coefficient_mJ_per_K2_per_mol_of_atoms": 0.85, "density_g_per_cm3": 2.52, "volume_Å3_per_atom": 17.34, "magnetic_order": "none", "dimensions_of_bonding": 3, "is_polar": false, "nearest_neighbours_Å": {"Al–Al": 2.9, "Mg–Al": 2.9}, "neighbours": {"Mg": "12 Al (4 at 2.90 and 8 at 2.91 Å) [cuboctahedron]", "Al1": "4 Mg at 2.90 Å and 8 Al at 2.91 Å [cuboctahedron]", "Al2": "8 Al (4 at 2.90 and 4 at 2.91 Å) and 4 Mg at 2.91 Å [cuboctahedron]"}, "lowest_mixture_of_other_formulas": [{"formula": "MgAl2", "space_group": "P6_3/mmc", "share_of_atoms": 0.75, "formation_energy_eV_per_atom": -0.012, "structure_is_from": "the Materials Project"}, {"formula": "Al", "share_of_atoms": 0.25}], "energy_above_that_mixture_meV_per_atom": 28}, "notes_on_the_results": {"notes": ["Another structure of this formula, one built by analogy with a form of MgGa₃, in space group Pm-3m, lies 10 meV per atom below the crystal. That structure has a formation energy of 0.009 eV per atom and 17.2 Å³ per atom, and is listed with 4 atoms in its primitive cell. On its own mesh of k-points, that structure's gap is zero in r²SCAN.", "No moments survive from a start with parallel spins."]}, "run_times": {"relaxation_and_ground_state": ["The learned potential PET-MAD, first guess at the structure, which DFT may not use (4 atoms): 10 s on 4 vCPUs (AMD EPYC).", "r²SCAN single point, 3 runs (4 atoms): from 3 s (432 k-points, light settings) to 4 s (432 k-points, spin-polarised, light settings) on 4 vCPUs, summing to 11 s.", "r²SCAN relaxation (4 atoms, 600 k-points, 4 steps): 3 s on one H100 GPU.", "r²SCAN relaxation (4 atoms, 3,200 k-points, 5 steps): 12 s on 4 vCPUs (AMD EPYC 9R45).", "r²SCAN single point with band energies (4 atoms, 600 k-points, bands at 278 k-points): 5 s on 4 vCPUs (AMD EPYC 9R45).", "Together these used 2.5 vCPU-minutes and 3 s of an H100."]}}